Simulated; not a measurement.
{"property": "migration barrier of a dopant or an impurity", "host": "CdTe", "host_structure": "zinc-blende", "guest": "B", "defect": "interstitial B", "charge": 3, "unpaired_electrons": 0, "choice_of_charge": "A rough first look in r²SCAN tried the charges +3, +1 and −1. This one was taken as the lowest of those over part of the gap. It needn't be the stable one at a given Fermi level.", "definition": "The highest point of the lowest path that was found on which the guest can travel without end in at least one direction, counted from the defect's lowest form (a form is a relaxed local minimum), at a fixed charge and spin. As for diffusion in equilibrium, the path needn't pass through that form, though a guest that starts there has to get out of it first. The guest may take a host atom's site while that atom stays beside it (within 3.3 Å for the lowest form, unless the path has a lower one, and about 4.7 Å on the way, or 0.3 Å more in the larger cell). It leaves out the energy to form the defect, and any trapping at others.", "method": "Plane-wave PAW DFT in our DFT code, on the host's r²SCAN lattice, with the supercell fixed and all atoms free. Forms were relaxed from many starts and joined by climbing-image elastic bands, in r²SCAN at 420 eV, in 64 sites with 2×2×2 k-points. The search then went on from its low forms and hops in 128 sites with one mean-value k-point. In all it took 114 relaxations and 77 bands in r²SCAN. r²SCAN's barrier is from single points on the deciding structures, at 520 eV with 2×2×2 k-points. HSE06's adds to each of those the change from r²SCAN to HSE06 in the 64-site cell, where both relaxed the forms and the bands. HSE06 had no search of its own. The barrier has no spin polarisation. Single points at 420 eV, with the searches' k-points, then tested the lowest form and the highest saddle against r²SCAN's triplet and, if that lay under 2.5 eV above, against a start with opposite spins. Warnings about magnetism can come from those. A charged cell has a uniform background, and no correction, which would nearly cancel in a barrier. There is no zero-point, thermal, spin–orbit or added dispersion term.", "known_errors": "Against measured barriers of interstitials, r²SCAN missed 13 in covalent semiconductors, mostly silicon, by 0.11 eV on average (at worst 0.75 too low); 5 of H, Li and He in TiO₂, SnO₂ and In₂O₃ by 0.42 eV on average (at worst 1.15 too low); and 10 loosely measured ones, most in nitrides, by 0.43 eV on average (at worst 1.15 too low). HSE06 did about as well. None was of a halogen or in HfO₂, ZrO₂ or Al₂O₃, and a measured barrier can include trapping or be along a harder direction. The search can miss a lower form or path. A second one, with other random starts and twice the effort, moved 3 of 97 barriers by over 0.1 eV. VASP, on the same structures, came within 0.02 eV of 18 r²SCAN barriers of closed-shell defects in hosts with a gap, on average, and 0.11 at worst.", "migration_barrier_eV": {"r2SCAN": 1.03, "HSE06": 1.25}, "r2SCAN_barrier_is_for_travel": "in all three dimensions", "directions": {"about": "These are r²SCAN's as relaxed, and those by extent count from form A. Directions and planes are in the conventional cell, and stand for their equivalents, which together may span more dimensions than one path does. All but the lowest had a lighter search, and so are upper bounds.", "r2SCAN_barriers_by_extent_of_travel_eV": {"in all three dimensions": 1.02}}, "path": {"about": "Structures and energies here are r²SCAN's as relaxed, before the final single points, and energies count from form A. A letter stands for all of a form's copies by symmetry, and a hop may be taken either way. Up to five of the lowest forms are listed, with those on the path. Other atoms than those named may lie well off their sites.", "forms": {"A": {"r2SCAN_energy_eV": 0.0, "is": "B between the sites. Nearest to the guest are 3 Te at 2.19 to 2.20 Å."}, "B": {"r2SCAN_energy_eV": 0.29, "is": "B between the sites. Nearest to the guest are 4 Te at 2.33 to 2.34 Å."}, "C": {"r2SCAN_energy_eV": 0.43, "is": "B 0.8 Å from a site of Cd, with a displaced Cd atom 3.6 Å from it. Nearest to the guest are 3 Te at 2.21 to 2.24 Å."}, "D": {"r2SCAN_energy_eV": 0.57, "is": "B between the sites. Nearest to the guest are 2 Te at 2.03 Å."}, "E": {"r2SCAN_energy_eV": 1.75, "is": "B 0.8 Å from a site of Te, with a displaced Te atom 2.0 Å from it. Nearest to the guest are 1 Te at 2.02 Å and 1 Cd at 2.20 Å."}}, "hops": [{"hop": 1, "between": ["A", "D"], "largest_moves": "B by 1.1 Å", "r2SCAN_energies_along_it_eV": [0.0, 0.18, 0.72, 0.61, 0.57]}, {"hop": 2, "between": ["D", "C"], "largest_moves": "Cd by 2.2 Å and B by 1.5 Å", "r2SCAN_energies_along_it_eV": [0.57, 0.65, 0.83, 0.96, 1.02, 0.46, 0.4], "is_the_highest": true}, {"hop": 3, "between": ["C", "C"], "largest_moves": "Cd by 4.4 Å", "r2SCAN_energies_along_it_eV": [0.43, 0.47, 0.59, 0.66, 0.57, 0.47, 0.43]}], "a_sequence_of_hops_that_repeats": [1, 2, 3, 2, 1], "at_the_highest_saddle": "Nearest to the guest are 2 Te at 2.07 Å."}, "r2SCAN_as_relaxed_by_sites_in_the_supercell_eV": {"64": 1.01, "128": 1.02, "64, for the larger cell's form and saddle": 1.04}, "structures": {"about": "The cells are the host's r²SCAN ones. The atoms are those within 4.5 Å of the guest, in Å from it, as r²SCAN relaxed them. The saddle needn't lie beside the lowest form.", "space_group": "F-43m (216)", "conventional_cell_ang": [[6.557, 0.0, 0.0], [0.0, 6.557, 0.0], [0.0, 0.0, 6.557]], "supercell_ang": [[0.0, 13.115, 13.115], [13.115, 0.0, 13.115], [13.115, 13.115, 0.0]], "lowest_form": ["B 0.00 0.00 0.00", "Te -0.94 0.94 -1.74", "Te -0.94 -1.74 0.94", "Te 1.74 0.95 0.95", "Cd -3.22 -0.49 -0.48", "Cd 0.48 -0.46 3.22", "Cd 0.47 3.23 -0.47", "Te 2.21 -2.21 -2.22", "Cd 3.80 -0.58 -0.59", "Cd 0.59 -3.81 -0.59", "Cd 0.59 -0.59 -3.82"], "highest_saddle": ["B 0.00 0.00 0.00", "Te 1.30 1.56 -0.36", "Te -1.56 -1.31 -0.38", "Te 1.49 -1.48 2.57", "Cd 0.02 -3.18 -2.20", "Cd 3.19 0.01 -2.19", "Te -1.93 1.95 2.86", "Cd -0.18 0.18 4.06", "Cd -3.44 0.28 -2.20", "Cd -0.25 3.45 -2.19", "Te 1.51 -1.49 -3.84"]}, "warnings_in_any_run_including_those_set_aside": {"cutoff_below_recommended": "The cutoff of 420 eV is below the recommended 500 eV.", "neb_end_point": "The last end point is roughly 0.007 eV above its minimum, with a residual force of 0.0445 eV/Å, so the barrier from this end point is underestimated.", "barrier_in_doubt": "The path is highest at an end point, so it has no barrier, to the accuracy of force_tolerance.", "lost_moment": "An atom or the cell lost its initial magnetic moment."}, "run_times": ["a first look at one charge, with several r²SCAN relaxations side by side, in our DFT code (65 atoms): 1,883 s on 16 vCPUs (AMD EPYC).", "a stretch of the search, which is many r²SCAN relaxations and elastic bands, in our DFT code, 13 runs (65 to 129 atoms): 1,496 to 7,425 s each on 16 vCPUs (AMD EPYC).", "r²SCAN single point, in our DFT code, 2 runs (65 atoms): 131 to 145 s each on 16 vCPUs (AMD EPYC).", "r²SCAN single point, at the higher cutoff and on the finer mesh, in our DFT code, 3 runs (129 atoms): 389 to 415 s each on 16 vCPUs (AMD EPYC).", "relaxations in r²SCAN and then in HSE06, in our DFT code (65 atoms): 806 s on 16 vCPUs (AMD EPYC).", "elastic bands in r²SCAN and then in HSE06, with their ends' relaxations, in our DFT code, 2 runs (65 atoms): 1,552 to 1,704 s each on 32 vCPUs (AMD EPYC).", "HSE06 single point, in our DFT code (65 atoms): 672 s on 16 vCPUs (AMD EPYC).", "r²SCAN single points that test a closed shell against spin-polarised states, in our DFT code (129 atoms): 812 s on 16 vCPUs (AMD EPYC).", "r²SCAN and HSE06 single points that test a closed shell against spin-polarised states, in our DFT code, 2 runs (65 atoms): 3,916 to 3,925 s each on 16 vCPUs (AMD EPYC)."]}